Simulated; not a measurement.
{"formula": "Ba2Cu3O4Cl2", "space_group": "I4/mmm", "property": "surface energy and work function", "of": {"face": "(1 0 3)", "termination": "half a plane of Cu, with O2Cl at 0.90 Å beneath it as cut"}, "method": {"name": "r²SCAN on a slab", "program": "dft", "known_error": "In our r²SCAN tests on four faces of Fe and Ni, work functions were 0.25 to 1.0 eV too low, and Fe's mean surface energy matched measurement; other magnets' are untested."}, "notes": ["The slab was started in the crystal's magnetic order, and no other was tried at the face.", "The surface stress is rough: in our test on one face of a metal, it went from 0.8 to 1.9 N/m with the mesh and the thickness.", "The moments are sizes, for each element's outermost atoms, however deep those lie. Each is within a sphere whose radius is about 0.4 of its atom's shortest bond, so a change in that bond at the face changes the value by that alone.", "The cut leaves half of one plane on each side, and a face that ends in a whole plane can have very different values.", "The cut breaks 6.7 Ba–O (2.77 Å), 3.4 Ba–Cl (3.17 Å) and 3.4 Cu–O (1.94 Å) bonds per nm², for the two new faces together.", "The slab is bare and stoichiometric. A learned potential (PET-OMat) chose its cut and starting positions, from which r²SCAN relaxed it. A reconstruction may have been missed, and no other thickness was tried.", "The remaining notes are on the crystal's structure and ground state.", "Without a U, r²SCAN can turn an insulating oxide or halide with moments into a metal.", "r²SCAN can give a metal moments that are too large, or that the real one lacks, and can choose the wrong order."], "caution": "Some of these results are doubtful; see the notes after them.", "structure": {"cell": {"a": 5.495, "c": 14.151}, "sites": [["Ba", "4e", 0, 0, 0.3623], ["Cu", "2a", 0, 0, 0], ["Cu", "4c", 0, 0.5, 0], ["O", "8h", 0.2475, 0.2475, 0], ["Cl", "4d", 0, 0.5, 0.25]], "relaxed_in": "r²SCAN", "starting_structure": "a measured one from the Crystallography Open Database", "slab": {"atoms": 66, "thickness_A": 10.7, "surface_cell": {"a": 10.99, "b": 11.2, "gamma": 104.2}}}, "values": {"surface_energy_J_per_m2": 0.59, "work_function_eV": null, "tensile_surface_stress_averaged_over_directions_N_per_m": 0.1, "outer_atoms_move_out_from_slab_middle_A": {"Cu": 0.02}, "moment_within_spheres_of_topmost_atoms_μB": {"Cu": 0.05}, "their_moment_within_spheres_in_the_crystal_μB": {"Cu": 0.49}}, "ground_state": {"method": "r²SCAN", "program": "dft", "energy_above_hull_meV_per_atom": 2, "magnetic_order": "ferrimagnetic", "kind_of_order_is_decided_in_this_method": false}, "notes_on_the_results": {"notes": ["The crystal has next to no gap, but the slab has one of 0.21 eV, and its Fermi level is taken at the middle of that. So its levels are unreliable, and aren't given as values.", "Another cut of this face gives 0.6 J/m², as the mean of its two sides.", "The remaining notes are on the crystal's structure and ground state.", "The magnetic order is undecided, since the lowest states are too close to rank with confidence."]}, "run_times": {"this_property": ["The learned potential PET-OMat, first guess at the structure, which DFT may not use (11 atoms): 7 s on 4 vCPUs (AMD EPYC).", "The learned potential PET-OMat, screening and relaxations of candidate slabs, 3 runs (at most 96 atoms): from 1.8 min (1 face) to 4.5 min (12 faces) on 16 vCPUs (AMD EPYC), summing to 8.3 min.", "r²SCAN relaxation in a fixed cell, 5 runs (spin-polarised, cell with vacuum): from 22 s (22 atoms, 49 k-points, 5 steps) to 8.7 min (66 atoms, 20 k-points, 6 steps) on 16 vCPUs, summing to 24 min.", "r²SCAN single point, 10 runs (spin-polarised): from 60 s (11 atoms, 10×10×10 k-mesh) to 7.7 min (66 atoms, 25 k-points, cell with vacuum) on 16 vCPUs, summing to 32 min.", "r²SCAN single point with band energies, 2 runs (66 atoms, spin-polarised, cell with vacuum): 3.2 min (25 k-points, bands at 14 k-points) and 12 min (35 k-points, bands at 17 k-points) on 16 vCPUs.", "Together these used 21 vCPU-hours.", "These runs were for 5 cuts of its faces together."]}}